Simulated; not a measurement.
{"material": "amorphous Nb₀.₉Hf₀.₁O₂.₄₅ on monolayer WS₂", "family": "amorphous insulators on monolayer channels", "design": {"channel": "WS2", "host": "Nb", "guest": "Hf", "share": 0.1, "nitrogen": 0}, "what": "one periodic stack of amorphous Nb₀.₉Hf₀.₁O₂.₄₅ and monolayer WS₂, with two interfaces", "formula": "Hf3Nb28W12H8O80S24", "method": "A stack is periodic, with one perfect trigonal prismatic sheet of 12 formula units between the two faces of a film of the insulator. The film was melted and quenched alone by the learned potential PET-MAD, with every mass set to 25 u, and four hydrogens on each face, which extra anions balance (two H₂O in an oxide). Restraints kept it within 21 Å, the anions apart, and each hydrogen on an anion near its face. That potential, with D3's dispersion, laid the sheet on the film and set the stack's height. Then r²SCAN+rVV10 relaxed its atoms for up to about eight steps at Γ, and r²SCAN at one other k-point lined up the sheet and the film's middle by the potentials at their atoms. The insulator's edges are medians over 6 cells of the glass alone, which PET-MAD quenched and r²SCAN relaxed. They are from PBE0 with 1/ε∞ of exact exchange, in one snapshot of PET-MAD's zero-point and 300 K vibrations. The sheet is cut from the 2H crystal, as r²SCAN+rVV10 relaxes that. Its edges are the free sheet's in HSE06, each moved as spin–orbit coupling moves r²SCAN's. The code is our DFT code, but for the crystal, the spin–orbit shifts and the glass's ε∞, which are VASP's.", "check_against_measurements": {"summary": "This method failed its check, against 20 barriers for holes by photoemission on MoS₂ and WS₂ of one or more layers. A change of insulator was 1.31 eV off (root mean square), where 0.5 was allowed and predicting no change gives 1.28. The values were 1.0 eV off, and the worst, one each of TiO₂ and ZnO, 2.5 eV. Three changes of channel on silica were 0.95 eV off, against 0.57. Six conduction edges by internal photoemission were from 0.4 eV too low to 1.4 eV too high. These figures are from before hydrogen was tethered to the anions in the melt. The channel's gap, which the barrier for electrons subtracts, is unchecked, as are the density, the permittivity and the bonds.", "properties": {}}, "caveats": ["The barriers rest on the dipoles of the film's faces, which the potential and the assumed amount of hydrogen set, and the standard errors leave that out. The potential feels no long-range field, and nothing keeps a film unpolarised. So a stack's barriers are for the film's middle, between faces whose own can differ by 2 eV. An insulator that is grown on a sheet may meet it quite differently, and its screening of the sheet's gap isn't included.", "A stack has a gap if r²SCAN gives it over 0.3 eV at its one k-point. The others are averaged in, and the mean is unsound if they are the majority.", "By our own rule, a cell is partly crystallised if its cations' strongest Bragg peak is over half a perfect crystal's. Glassy ones have 0.15 to 0.4 of it, and some lie between.", "The hybrid's gaps of these glasses can miss those of real films by about 2 eV either way. Silica's is 9.9 eV against a measured 8.9 (Afanas'ev and Stesmans, 2000).", "The quick quench leaves defects in some films, such as molecules of water, or silicon with under four anions."], "this_stack": {"electron_barrier_ev": -0.041, "hole_barrier_ev": 3.306, "r2scan_gap_at_one_k_point_ev": 1.572}, "mean_of_all_stacks": {"electron_barrier_ev": 0.0, "hole_barrier_ev": 3.264, "percent_with_a_gap": 100.0}, "partly_crystallised": false, "strongest_bragg_peak_of_the_cations": 0.253, "closest_pair_across_without_hydrogen": {"atoms": "S–O", "angstrom": 2.92}, "hydrogens_on_no_anion": 0, "oxygens_with_two_or_more_hydrogens": 1, "quench_ps": 14.1, "structure_from_learned_potential": {"lattice_angstrom": [[10.97, 0.0, 0.0], [-5.485, 9.5, 0.0], [0.0, 0.0, 24.711]], "sites_fractional": [["W", 0.1676, 0.6647, 0.061], ["S", 0.8338, 0.3313, 0.9972], ["S", 0.8332, 0.3306, 0.1236], ["W", 0.3336, 0.9975, 0.0605], ["S", 0.0013, 0.6649, 0.9977], ["S", 0.0006, 0.6644, 0.1241], ["W", 0.1672, 0.1646, 0.0612], ["S", 0.8339, 0.8296, 0.9976], ["S", 0.8344, 0.8315, 0.1241], ["W", 0.3338, 0.4969, 0.0612], ["S", 0.0012, 0.1642, 0.9975], ["S", 0.9988, 0.1642, 0.1234], ["W", 0.5007, 0.83, 0.0609], ["S", 0.1679, 0.4986, 0.9982], ["S", 0.1665, 0.4978, 0.1241], ["W", 0.4989, 0.3299, 0.0609], ["S", 0.1667, 0.9985, 0.9982], ["S", 0.1677, 0.9976, 0.1241], ["W", 0.6672, 0.6639, 0.0613], ["S", 0.3329, 0.3304, 0.9977], ["S", 0.3332, 0.3304, 0.1246], ["W", 0.8338, 0.9966, 0.0603], ["S", 0.5007, 0.6635, 0.9979], ["S", 0.5008, 0.6644, 0.1244], ["W", 0.6671, 0.1642, 0.0603], ["S", 0.3348, 0.8304, 0.9982], ["S", 0.3347, 0.8319, 0.1241], ["W", 0.8344, 0.4975, 0.0608], ["S", 0.4996, 0.1636, 0.9972], ["S", 0.5001, 0.1638, 0.1234], ["W", 0.0008, 0.8311, 0.0609], ["S", 0.6664, 0.4967, 0.9987], ["S", 0.6671, 0.4967, 0.124], ["W", 0.0002, 0.3313, 0.0606], ["S", 0.6667, 0.9967, 0.9973], ["S", 0.668, 0.9971, 0.1229], ["O", 0.5053, 0.3536, 0.8609], ["O", 0.5698, 0.8193, 0.7312], ["O", 0.6821, 0.2002, 0.6109], ["O", 0.992, 0.1941, 0.6207], ["Nb", 0.9209, 0.8876, 0.4729], ["Nb", 0.2037, 0.1424, 0.5167], ["O", 0.2156, 0.8828, 0.9023], ["Nb", 0.4753, 0.9028, 0.7674], ["O", 0.8344, 0.3044, 0.3112], ["O", 0.0923, 0.6167, 0.4844], ["O", 0.3977, 0.9306, 0.7063], ["O", 0.0845, 0.8967, 0.7988], ["O", 0.2413, 0.0977, 0.3215], ["O", 0.4769, 0.3239, 0.3865], ["Nb", 0.1775, 0.2494, 0.2894], ["O", 0.1462, 0.6074, 0.7273], ["O", 0.1464, 0.367, 0.2549], ["O", 0.749, 0.6152, 0.8825], ["O", 0.3958, 0.3713, 0.2735], ["O", 0.9933, 0.1393, 0.3355], ["O", 0.3603, 0.2644, 0.7633], ["Nb", 0.5137, 0.2709, 0.4646], ["O", 0.7754, 0.5212, 0.3537], ["O", 0.0538, 0.5714, 0.3704], ["Nb", 0.2099, 0.6114, 0.4173], ["O", 0.0709, 0.6371, 0.8311], ["Nb", 0.9787, 0.8596, 0.7349], ["O", 0.5379, 0.5654, 0.3604], ["O", 0.368, 0.0118, 0.7995], ["O", 0.767, 0.8637, 0.5118], ["Nb", 0.6021, 0.4717, 0.3189], ["O", 0.6536, 0.1371, 0.2159], ["O", 0.679, 0.5955, 0.2602], ["O", 0.3486, 0.3084, 0.4702], ["O", 0.8239, 0.402, 0.5167], ["O", 0.283, 0.8578, 0.5444], ["Nb", 0.0285, 0.5778, 0.67], ["O", 0.4462, 0.5749, 0.6587], ["O", 0.7355, 0.498, 0.6161], ["Nb", 0.6516, 0.1398, 0.2849], ["O", 0.3803, 0.1635, 0.64], ["Nb", 0.4069, 0.9535, 0.4872], ["O", 0.1174, 0.0197, 0.5761], ["O", 0.6396, 0.4697, 0.4685], ["O", 0.9416, 0.3403, 0.4268], ["O", 0.2381, 0.3295, 0.365], ["O", 0.6337, 0.6326, 0.568], ["Nb", 0.127, 0.5135, 0.802], ["O", 0.7236, 0.3809, 0.7996], ["O", 0.9494, 0.9769, 0.6764], ["O", 0.11, 0.9086, 0.4825], ["O", 0.5264, 0.8862, 0.513], ["O", 0.7116, 0.9323, 0.6219], ["O", 0.3412, 0.7673, 0.8153], ["Nb", 0.8049, 0.1214, 0.6057], ["O", 0.4012, 0.0749, 0.4198], ["Nb", 0.8342, 0.982, 0.3483], ["O", 0.7649, 0.0522, 0.4165], ["O", 0.0044, 0.7335, 0.6905], ["O", 0.0905, 0.0925, 0.2378], ["O", 0.8586, 0.8589, 0.4031], ["Nb", 0.758, 0.9344, 0.7065], ["O", 0.5175, 0.6431, 0.459], ["Nb", 0.7458, 0.5028, 0.5338], ["Nb", 0.562, 0.7341, 0.5206], ["O", 0.25, 0.3283, 0.6734], ["Nb", 0.7052, 0.5379, 0.8119], ["O", 0.5564, 0.3272, 0.5519], ["O", 0.4609, 0.0165, 0.3113], ["Nb", 0.2048, 0.8406, 0.8349], ["O", 0.8276, 0.145, 0.5293], ["O", 0.1713, 0.0194, 0.7057], ["Nb", 0.5727, 0.2828, 0.6305], ["O", 0.5555, 0.5461, 0.7764], ["Nb", 0.4066, 0.1341, 0.3469], ["O", 0.8578, 0.8711, 0.2926], ["Nb", 0.3892, 0.431, 0.7338], ["Hf", 0.1336, 0.1259, 0.6432], ["Hf", 0.3738, 0.1003, 0.726], ["O", 0.0245, 0.6492, 0.594], ["O", 0.8494, 0.9216, 0.7676], ["Nb", 0.3703, 0.4569, 0.4093], ["Nb", 0.6341, 0.5975, 0.643], ["O", 0.8733, 0.4161, 0.6901], ["O", 0.8486, 0.6746, 0.7749], ["O", 0.6944, 0.2877, 0.4147], ["O", 0.6404, 0.0681, 0.7884], ["O", 0.9635, 0.3512, 0.7861], ["O", 0.3255, 0.809, 0.4346], ["O", 0.1416, 0.5036, 0.6269], ["O", 0.793, 0.1206, 0.6972], ["O", 0.5878, 0.138, 0.4909], ["O", 0.2761, 0.4818, 0.7689], ["O", 0.5873, 0.22, 0.7067], ["O", 0.5732, 0.2767, 0.3011], ["O", 0.2376, 0.4798, 0.4567], ["O", 0.6997, 0.0003, 0.3081], ["O", 0.3825, 0.6063, 0.5594], ["O", 0.0377, 0.092, 0.4764], ["Hf", 0.7662, 0.2588, 0.7509], ["O", 0.3315, 0.6021, 0.3698], ["Nb", 0.8658, 0.4152, 0.3708], ["O", 0.8849, 0.7005, 0.5094], ["O", 0.7512, 0.7401, 0.6862], ["Nb", 0.7837, 0.1943, 0.4613], ["O", 0.2348, 0.2919, 0.5698], ["O", 0.5427, 0.4189, 0.6793], ["O", 0.1788, 0.4698, 0.8693], ["O", 0.359, 0.1085, 0.5127], ["Nb", 0.0864, 0.7414, 0.5286], ["Nb", 0.2782, 0.4653, 0.6098], ["H", 0.0462, 0.1101, 0.2073], ["H", 0.9404, 0.9236, 0.2693], ["H", 0.4045, 0.4467, 0.2505], ["H", 0.7443, 0.6971, 0.2658], ["H", 0.6945, 0.5642, 0.9138], ["H", 0.4306, 0.3091, 0.8339], ["H", 0.5274, 0.2809, 0.8696], ["H", 0.1815, 0.502, 0.9058]]}, "structure_after_r2scan": {"lattice_angstrom": [[10.97, 0.0, 0.0], [-5.485, 9.5, 0.0], [0.0, 0.0, 24.711]], "sites_fractional": [["W", 0.1566, 0.6504, 0.061], ["S", 0.8229, 0.3165, 0.9969], ["S", 0.8231, 0.3166, 0.124], ["W", 0.3226, 0.9826, 0.0604], ["S", 0.9903, 0.6503, 0.9971], ["S", 0.9897, 0.6497, 0.1246], ["W", 0.1562, 0.1495, 0.0612], ["S", 0.8226, 0.8159, 0.9975], ["S", 0.8232, 0.8166, 0.1248], ["W", 0.3234, 0.4828, 0.0614], ["S", 0.9896, 0.1494, 0.9974], ["S", 0.9883, 0.1497, 0.124], ["W", 0.4896, 0.8158, 0.0612], ["S", 0.1572, 0.4838, 0.9981], ["S", 0.1558, 0.4831, 0.1244], ["W", 0.4882, 0.315, 0.0609], ["S", 0.1555, 0.9836, 0.9976], ["S", 0.1566, 0.9824, 0.1244], ["W", 0.6563, 0.6499, 0.0614], ["S", 0.3221, 0.3159, 0.9975], ["S", 0.3228, 0.3159, 0.1249], ["W", 0.8224, 0.9821, 0.0607], ["S", 0.4898, 0.6492, 0.9977], ["S", 0.4897, 0.6494, 0.1251], ["W", 0.6562, 0.1497, 0.0606], ["S", 0.3239, 0.8156, 0.9976], ["S", 0.3231, 0.8169, 0.1246], ["W", 0.8239, 0.4831, 0.0608], ["S", 0.4892, 0.1495, 0.9969], ["S", 0.4888, 0.1488, 0.1239], ["W", 0.9895, 0.8163, 0.0609], ["S", 0.6555, 0.4822, 0.9985], ["S", 0.6561, 0.4818, 0.1244], ["W", 0.9892, 0.3166, 0.0606], ["S", 0.6557, 0.9822, 0.9972], ["S", 0.6564, 0.9828, 0.124], ["O", 0.5066, 0.3448, 0.8596], ["O", 0.5571, 0.8028, 0.7226], ["O", 0.6825, 0.2037, 0.6101], ["O", 0.9958, 0.1937, 0.6158], ["Nb", 0.9233, 0.8958, 0.4726], ["Nb", 0.2075, 0.1454, 0.5166], ["O", 0.2259, 0.8857, 0.8971], ["Nb", 0.4624, 0.8831, 0.7581], ["O", 0.8387, 0.3133, 0.3129], ["O", 0.0977, 0.6286, 0.4834], ["O", 0.3854, 0.9182, 0.6988], ["O", 0.0888, 0.8995, 0.7944], ["O", 0.2461, 0.1091, 0.326], ["O", 0.485, 0.337, 0.3884], ["Nb", 0.1834, 0.2599, 0.2909], ["O", 0.137, 0.6033, 0.7249], ["O", 0.1523, 0.3776, 0.2572], ["O", 0.7548, 0.6076, 0.8828], ["O", 0.4029, 0.3828, 0.2755], ["O", 0.9985, 0.151, 0.3363], ["O", 0.3535, 0.2555, 0.7601], ["Nb", 0.5247, 0.2838, 0.4675], ["O", 0.7828, 0.5311, 0.3552], ["O", 0.0629, 0.58, 0.3708], ["Nb", 0.2197, 0.6227, 0.4176], ["O", 0.068, 0.6357, 0.8291], ["Nb", 0.972, 0.8591, 0.7327], ["O", 0.5483, 0.5773, 0.3624], ["O", 0.3798, 0.005, 0.7942], ["O", 0.7733, 0.8729, 0.5138], ["Nb", 0.6107, 0.4833, 0.3196], ["O", 0.6549, 0.1464, 0.2169], ["O", 0.6904, 0.6067, 0.2613], ["O", 0.355, 0.3137, 0.471], ["O", 0.83, 0.41, 0.5186], ["O", 0.2874, 0.8654, 0.5454], ["Nb", 0.0229, 0.577, 0.6677], ["O", 0.4477, 0.5728, 0.6593], ["O", 0.7377, 0.5033, 0.6185], ["Nb", 0.6553, 0.1498, 0.2857], ["O", 0.3855, 0.1735, 0.6394], ["Nb", 0.4147, 0.9645, 0.4889], ["O", 0.118, 0.0235, 0.5762], ["O", 0.6499, 0.4818, 0.4708], ["O", 0.9469, 0.3489, 0.4278], ["O", 0.2465, 0.343, 0.3668], ["O", 0.6444, 0.6444, 0.5712], ["Nb", 0.1279, 0.5129, 0.8012], ["O", 0.723, 0.3774, 0.7969], ["O", 0.9486, 0.9933, 0.6831], ["O", 0.1177, 0.9217, 0.4826], ["O", 0.5325, 0.8944, 0.5157], ["O", 0.7108, 0.9358, 0.6255], ["O", 0.3302, 0.7507, 0.8075], ["Nb", 0.8055, 0.1218, 0.6064], ["O", 0.4111, 0.087, 0.4224], ["Nb", 0.8392, 0.992, 0.3477], ["O", 0.7677, 0.0598, 0.4168], ["O", 0.9951, 0.7305, 0.6889], ["O", 0.0967, 0.1025, 0.2401], ["O", 0.8616, 0.8681, 0.403], ["Nb", 0.7527, 0.9475, 0.714], ["O", 0.5231, 0.6507, 0.4622], ["Nb", 0.7581, 0.5153, 0.5367], ["Nb", 0.5675, 0.7425, 0.5238], ["O", 0.2489, 0.3308, 0.6725], ["Nb", 0.7059, 0.534, 0.8124], ["O", 0.5642, 0.3403, 0.5527], ["O", 0.4647, 0.0273, 0.3134], ["Nb", 0.2047, 0.8376, 0.8306], ["O", 0.8292, 0.1495, 0.5294], ["O", 0.1676, 0.0097, 0.6997], ["Nb", 0.5795, 0.2898, 0.6322], ["O", 0.5505, 0.5392, 0.7796], ["Nb", 0.4129, 0.1456, 0.3495], ["O", 0.8654, 0.8837, 0.2921], ["Nb", 0.3908, 0.4284, 0.734], ["Hf", 0.1311, 0.1289, 0.6433], ["Hf", 0.3684, 0.0926, 0.7225], ["O", 0.014, 0.6504, 0.5912], ["O", 0.84, 0.9181, 0.7713], ["Nb", 0.3801, 0.4669, 0.4107], ["Nb", 0.6377, 0.6062, 0.6461], ["O", 0.8668, 0.4146, 0.6883], ["O", 0.8448, 0.6747, 0.7749], ["O", 0.6996, 0.298, 0.4162], ["O", 0.6545, 0.0396, 0.7716], ["O", 0.9641, 0.3503, 0.7841], ["O", 0.3345, 0.8204, 0.4364], ["O", 0.1385, 0.5048, 0.6244], ["O", 0.8124, 0.1409, 0.6921], ["O", 0.5952, 0.1482, 0.4935], ["O", 0.2751, 0.4812, 0.7665], ["O", 0.5838, 0.2134, 0.7068], ["O", 0.5785, 0.2881, 0.3035], ["O", 0.2441, 0.4901, 0.4574], ["O", 0.7048, 0.0111, 0.3083], ["O", 0.39, 0.6121, 0.562], ["O", 0.0422, 0.0995, 0.476], ["Hf", 0.7694, 0.2585, 0.7477], ["O", 0.3448, 0.6167, 0.3714], ["Nb", 0.8737, 0.4259, 0.3721], ["O", 0.8915, 0.7105, 0.5069], ["O", 0.7562, 0.7522, 0.6885], ["Nb", 0.7891, 0.2013, 0.4622], ["O", 0.241, 0.2982, 0.5685], ["O", 0.5519, 0.4258, 0.6831], ["O", 0.1722, 0.465, 0.868], ["O", 0.3664, 0.1166, 0.5156], ["Nb", 0.0924, 0.7524, 0.5282], ["Nb", 0.2766, 0.4654, 0.6094], ["H", 0.0542, 0.1192, 0.2086], ["H", 0.9503, 0.9383, 0.2698], ["H", 0.4132, 0.4538, 0.2497], ["H", 0.7519, 0.7095, 0.2655], ["H", 0.7093, 0.5589, 0.9161], ["H", 0.4292, 0.2993, 0.8338], ["H", 0.5255, 0.2708, 0.8702], ["H", 0.1824, 0.4873, 0.9062]]}, "definitions": "The barrier for holes is the channel's valence edge less the insulator's, and that for electrons is the insulator's conduction edge less the channel's. By our own rule, the glass's valence edge passes over one filled level for every 20 anions, which in oxides usually puts it 0.2 to 0.7 eV under the highest, and with nitrogen can put it further. Its conduction edge passes over up to as many empty levels that are spread over fewer than ten atoms.", "run_times": ["r²SCAN and HSE06 on the channel in our DFT code, 2 runs (3 to 12 atoms): 22 to 28 s each on 16 vCPUs (AMD EPYC, Intel Xeon).", "melt, quench and vibrations of the glass with PET-MAD, 6 runs (100 atoms): 1,700 to 2,120 s each on 4 vCPUs (AMD EPYC).", "r²SCAN relaxation of the glass in our DFT code, 6 runs (100 atoms): 446 to 1,122 s each on 16 vCPUs (AMD EPYC, Intel Xeon).", "levels of the glass in our DFT code, once with HSE06 and twice with dielectric-dependent PBE0, 6 runs (100 atoms): 338 to 763 s each on 16 vCPUs (AMD EPYC, Intel Xeon).", "melt and quench of the film with PET-MAD, 16 runs (119 atoms): 1,902 to 2,332 s each on 4 vCPUs (AMD EPYC).", "relaxation of the sheet on the film with PET-MAD and D3, 16 runs (155 atoms): 352 to 698 s each on 4 vCPUs (AMD EPYC).", "r²SCAN+rVV10 relaxation of the stack in our DFT code, 16 runs (155 atoms): 66 to 136 s each on 16 vCPUs (AMD EPYC)."]}